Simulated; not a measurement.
{"material": "amorphous Sb₁₇As₆Te₇₇", "family": "chalcogenide glasses", "design": {"Ge": 0, "As": 6, "Sb": 17, "Si": 0, "Ga": 0, "chalcogens": {"Te": 100}}, "nominal_atomic_percent": {"Sb": 17, "As": 6, "Te": 77.0}, "method": "A learned potential (a NEP fitted to r²SCAN-D3) cooled 16 melts of about 400 atoms from 1400 K at 0.5 K/ps in LAMMPS. The melts were cooled under 0.1 GPa, which was then released. The densities and neighbours are the potential's, at 300 K, over the 13 that stayed amorphous. The mean coordination counts an atom's neighbours, which lie within 1.18 times the sum of the covalent radii. The neighbours are counted in the same way. The rest are means over small cells, which the potential quenched faster. r²SCAN-D3 in the DFT code relaxed the atoms without spin, in a cell whose volume the potential had set, and HSE06 was run on the result. A gap lies between a cell's highest filled and lowest empty levels at Γ. The gap without tail states leaves about four orbitals per hundred atoms out of each band. The formation energy is from the elements' crystals, with no correction. The quench is many orders of magnitude faster than any real melt's, and the glass has no hydrogen or pores, so a deposited film may be denser or lighter. This composition may crystallise or unmix when it is really melted. In tests r²SCAN-D3 lowered the potential's resting cells by 20 to 75 meV/atom, so the potential's structures are approximate. No glass with Sb and without Ge was compared with measurements. In such selenides this potential has given Sb four Se at 2.72 Å, where measured Ge–Ga–Sb–Se glasses have three at 2.58 Å, so this network may be its artefact.", "check_against_measurements": {"summary": "This method's density was compared with 44 bulk chalcogenide glasses. It was 5% low on average and 12% low at worst, and a change between any two was off by 4.4% (root mean square). Between like glasses of one series it did no better than keeping the volume of an atom constant. The error follows the composition, for a reason that is unchecked. Ge–As–Se glasses with at most 25% Ge and at least 60% Se were 6 to 10% too light and GeS₂ 12%, while selenides with 33 to 40% Ge were within 2%, glasses with Ga within about 3%, and tellurides 0 to 5% too light. The number density is the same quantity over the known mean mass, so it has the same errors. No deposited film was compared, and nor was any gap, formation energy or coordination number.", "properties": {"density": {"bar": "met", "least_change_taken_as_resolved": "13%"}, "number density": {"bar": "met", "least_change_taken_as_resolved": "13%"}}}, "density_g_per_cm3": {"mean": 5.982, "standard_error": 0.005}, "atoms_per_nm3": {"mean": 29.182, "standard_error": 0.026}, "mean_coordination": {"mean": 2.924, "standard_error": 0.014}, "formation_energy_ev_per_atom": {"mean": 0.052, "standard_error": 0.003}, "r2scan_gap_ev": {"mean": 0.286, "standard_error": 0.016}, "r2scan_gap_without_tail_states_ev": {"mean": 0.773, "standard_error": 0.041}, "hse06_gap_ev": {"mean": 0.424, "standard_error": 0.024}, "hse06_gap_without_tail_states_ev": {"mean": 1.01, "standard_error": 0.055}, "each_glass_density_g_per_cm3": [5.986, 5.977, 5.938, 5.989, 5.963, 5.998, 5.979, 5.984, 5.973, 5.984, 5.973, 6.009, 6.01], "neighbours": {"As": {"As": {"number": 0.346, "distance_angstrom": 2.536}, "Sb": {"number": 0.093, "distance_angstrom": 2.796}, "Te": {"number": 2.673, "distance_angstrom": 2.709}}, "Sb": {"As": {"number": 0.033, "distance_angstrom": 2.796}, "Sb": {"number": 0.009, "distance_angstrom": 3.112}, "Te": {"number": 4.059, "distance_angstrom": 3.002}}, "Te": {"As": {"number": 0.208, "distance_angstrom": 2.709}, "Sb": {"number": 0.896, "distance_angstrom": 3.002}, "Te": {"number": 1.545, "distance_angstrom": 2.968}}}, "small_cells": {"asked": 6, "relaxed": 6, "with_hse06": 6, "whose_relaxation_ended_early": 0, "with_crystalline_order": 0}, "run_times": ["a learned potential's quench at 0.5 K/ps in LAMMPS, 4 melts to a run, 4 runs (400 atoms): 4,234 to 5,151 s each on 4 vCPUs (AMD EPYC).", "a learned potential's quench of 6 small cells in LAMMPS (79 atoms): 222 s on 4 vCPUs (AMD EPYC).", "r²SCAN-D3 relaxation, 6 runs (78 to 79 atoms): 141 to 270 s each on 16 vCPUs (AMD EPYC, Intel Xeon).", "r²SCAN-D3 single point, 6 runs (78 to 79 atoms): 9 to 17 s each on 16 vCPUs (AMD EPYC, Intel Xeon).", "HSE06 single point, 6 runs (78 to 79 atoms): 32 to 50 s each on 16 vCPUs (AMD EPYC, Intel Xeon)."]}